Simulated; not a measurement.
{"formula": "Lu2CH2", "space_group": "P-3m1", "property": "electric field gradients and quadrupole couplings", "method": {"name": "r²SCAN", "program": "dft", "known_error": "In our tests on 74 crystals, 83 quadrupole couplings of various elements lay typically 10% from the measured ones, and within 25% four times in five, though small ones can be far off."}, "notes": ["The gradients are for atoms at rest. Vzz is the tensor's principal value of largest size. A coupling is the size of eQVzz/h, for the isotope's tabulated quadrupole moment Q (Stone, IAEA, INDC(NDS)-0833, 2021).", "Spin–orbit coupling is left out, which can move the gradients at and beside Lu. In our tests it moved some heavy elements' by next to nothing, and Bi's in Bi₂Se₃ by over half.", "Our tests had no ²H. Where water or a CH₃, NH₃ or NH₄ group turns, a measured coupling is an average, and can be far smaller."], "caution": "Some of these results are doubtful; see the notes after them.", "structure": {"cell": {"a": 3.535, "c": 5.762}, "sites": [["Lu", "2d", "1/3", "2/3", 0.2253], ["C", "1a", 0, 0, 0], ["H", "2d", "1/3", "2/3", 0.6098]], "relaxed_in": "r²SCAN", "starting_structure": "a calculated one, made by putting other elements into a structure from the Materials Project or the Crystallography Open Database and relaxing it with the learned potential PET-OMat"}, "values": {"sites": {"Lu": {"Vzz_1e21_V_per_m2": 3.6, "asymmetry": 0.0, "isotope": "175Lu", "quadrupole_coupling_size_MHz": 304, "highest_NQR_line_MHz": 65.1}, "C": {"Vzz_1e21_V_per_m2": 0.8, "asymmetry": 0.0}, "H": {"Vzz_1e21_V_per_m2": 0.08, "asymmetry": 0.0, "Vzz_axis": "along c (towards a neighbouring Lu)", "isotope": "2H", "quadrupole_coupling_size_MHz": 0.0057, "highest_NQR_line_MHz": 0.0043}}}, "ground_state": {"method": "r²SCAN", "program": "dft", "energy_above_hull_meV_per_atom": 0, "magnetic_order": "none"}, "notes_on_the_results": {"notes": ["At Lu and C, a coarser mesh of k-points may change the gradient by up to a quarter, or by 0.04 × 10²¹ V/m² where it is small."]}, "run_times": {"this_property": ["r²SCAN single point with electric field gradients (5 atoms, 7,406 k-points): 11 s on 16 vCPUs (Intel Xeon).", "r²SCAN single point with electric field gradients (5 atoms, 3,564 k-points): 11 s on 4 vCPUs (AMD EPYC).", "Together these used 3.7 vCPU-minutes."]}}